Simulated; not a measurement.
{"formula": "Cs2UTeI5", "space_group": "I4mm", "property": "relaxed structure and formation energy", "method": {"name": "r²SCAN+U (U = 1 eV on uranium)", "program": "dft", "known_error": "On oxides and halides of Ce and uranium in our tests, it missed measured formation enthalpies by 0.04 eV per atom on average."}, "notes": ["A learned potential took the relaxation's first steps, and DFT finished it. No distortion of lower symmetry was looked for, except any that an order of spins or orbitals brings, so the crystal may be unstable against one.", "The values with spin–orbit coupling rest on a further run, with no atom moved and the spins started along c. All the others leave it out.", "The hull is built from a list of measured and predicted phases of these elements, in the same method. Most of those were relaxed by a learned potential and then loosely by DFT, which in a few left the potential's cell as it was.", "The energies of the metals with a U, and of O₂, F₂ and Cl₂, each have a shift that is fitted to measured formation enthalpies.", "A label such as I1 counts that element's sites, in the structure's order.", "Our list of phases has no other structure of this formula, so none was compared.", "The moments on uranium are the spins alone, without the orbital moment, which opposes the spin and is usually as large or larger. The real moments on uranium, and their order, may be quite different, or they may vanish.", "Uranium has no stable isotope, so this crystal is radioactive.", "Its gap is called direct or indirect in the zone of the magnetic cell, which is twice as large as the crystal's primitive cell and folds its bands.", "Its band edges weren't searched for again with spin–orbit coupling, so its gap with that may be too wide. Its two gaps alone don't show whether spin–orbit coupling has inverted the bands.", "The formation energy isn't corrected for spin–orbit coupling.", "In our tests on UO₂, CeO₂ and CeF₃, the gap in r²SCAN+U was about 1 to 3 eV too narrow (against the measured gaps in Chen and Kaltsoyannis, J. Phys. Chem. C 126, 11426, 2022; Lukens et al., Chemical Science, 2023; and Itoh et al., Journal of Luminescence, 2009).", "With spin–orbit coupling a gap in r²SCAN+U is usually too narrow, unless the bands are inverted, so it needn't be nearer the real one than the gap without.", "r²SCAN+U can choose the wrong magnetic order, or give one to a crystal that really has none."], "caution": "Some of these results are doubtful; see the notes after them.", "structure": {"cell": {"a": 8.464, "c": 11.877}, "sites": [["Cs", "4b", 0, 0.5, 0], ["U", "2a", 0, 0, 0.242], ["Te", "2a", 0, 0, 0.0041], ["I", "2a", 0, 0, 0.495], ["I", "8c", 0.2509, 0.2509, 0.2497]], "relaxed_in": "r²SCAN+U (U = 1 eV on uranium)", "before_relaxation": {"source": "a calculated one from the Alexandria database", "space_group": "I4mm", "cell": {"a": 8.504, "c": 12.221}, "sites": [["Cs", "4b", 0, 0.5, 0], ["U", "2a", 0, 0, 0.2416], ["Te", "2a", 0, 0, 0.0114], ["I", "2a", 0, 0, 0.489], ["I", "8c", 0.2485, 0.2485, 0.2494]]}}, "values": {"formation_energy_eV_per_atom": -1.28, "energy_above_hull_meV_per_atom": 126, "band_gap_eV": 0.62, "gap_is_direct": false, "least_direct_gap_eV": 0.74, "density_g_per_cm3": 4.94, "volume_Å3_per_atom": 47.27, "magnetic_order": "antiferromagnetic", "kind_of_order_is_decided_in_this_method": true, "net_moment_μB_per_formula_unit": 0.0, "band_gap_with_spin_orbit_eV": 0.36, "dimensions_of_bonding": 3, "is_polar": true, "nearest_neighbours_Å": {"U–Te": 2.83, "U–I": 3.0, "Cs–I": 4.21}, "neighbours": {"Cs": "10 I (4 at 4.21, 4 at 4.22 and 2 at 4.23 Å) and 2 Te at 4.23 Å [CsI₁₀Te₂ cuboctahedron]", "U": "1 Te at 2.83 Å and 5 I (4 at 3.00 and 1 at 3.01 Å) [UTeI₅ octahedron]", "Te": "1 U at 2.83 Å and 4 Cs at 4.23 Å", "I1": "1 U at 3.01 Å and 4 Cs at 4.23 Å", "I2": "1 U at 3.00 Å and 4 Cs (2 at 4.21 and 2 at 4.22 Å)"}, "lowest_mixture_of_other_formulas": [{"formula": "Cs2UI5", "space_group": "Pnma", "share_of_atoms": 0.889, "formation_energy_eV_per_atom": -1.582, "structure_is_by_analogy": true}, {"formula": "Te", "share_of_atoms": 0.111}], "energy_above_that_mixture_meV_per_atom": 126}, "notes_on_the_results": {"notes": ["The formation energy is relative to bcc Cs, uranium's fitted energy, trigonal Te and solid I₂.", "Occupations of the f shells' natural orbitals, out of 1 for each spin, with U = 1 eV on uranium: U, majority 1.00, 0.54, 0.36 × 2, 0.06 × 2, 0.04 and minority 0.11, 0.10 × 2, 0.05 × 2, 0.03, 0.00. These 5f orbitals are found without spin–orbit coupling, which would mix them, so the real states are combinations of them.", "The electrons with a U may settle in several states, and this is the lowest that a search found in this cell."]}, "run_times": {"relaxation_and_ground_state": ["The learned potential PET-OMat, first guess at the structure, which DFT may not use (9 atoms): 8 s on 4 vCPUs (Intel Xeon).", "r²SCAN+U single point, 10 runs: from 41 s (9 atoms, 75 k-points, light settings) to 3.5 min (18 atoms, 32 k-points, spin-polarised, light settings) on 4 vCPUs (Intel Xeon), summing to 15 min.", "r²SCAN+U single point (18 atoms, 32 k-points, spin-polarised, light settings): 36 s on 16 vCPUs (Intel Xeon).", "r²SCAN+U search for the lowest filling of the orbitals, 2 runs (spin-polarised, light settings): 48 s (18 atoms, 4 k-points) and 51 s (9 atoms, 2×2×2 k-mesh) on 4 vCPUs (Intel Xeon).", "r²SCAN+U relaxation, 4 runs (spin-polarised): from 86 s (9 atoms, 5×5×5 k-mesh, 2 steps) to 4.7 min (18 atoms, 64 k-points, 5 steps) on 16 vCPUs (Intel Xeon), summing to 11 min.", "r²SCAN+U single point with band energies, 3 runs (18 atoms, spin-polarised): from 81 s (3×3×3 k-mesh, bands at 12 k-points) to 4.4 min (64 k-points, bands at 42 k-points) on 16 vCPUs (Intel Xeon), summing to 9.8 min.", "r²SCAN+U+SOC single point with band energies (18 atoms, 3×3×3 k-mesh, bands at 12 k-points): 17 min on 16 vCPUs (Intel Xeon).", "Together these used 11 vCPU-hours."]}}